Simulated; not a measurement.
{"material": "amorphous SiO₂/largely crystalline HfO₂ with an oxide layer of 75% B and 25% Lu", "family": "dipole layers between amorphous silica and largely crystalline hafnia", "design": {"dopant": "Lu", "codopant": "B", "share": 75}, "added_cations_1e14_per_cm2": {"B": 5.44, "Lu": 1.81}, "method": "Learned potentials made this structure. NEP89 quenched the two films, and PET-MAD relaxed them, and then, with every mass set to 25 u, melted the middle of the stack at 5000 K, held it at 3200 K for 4.5 ps, cooled it to 1400 K in 9 ps and then to 100 K, and relaxed it. r²SCAN at 500 eV (PAW, Γ point, dipole correction) then relaxed it for up to 12 steps, towards 0.12 eV/Å. Atoms tagged 0 stayed where the potentials put them, and those tagged 2 moved as one body. The undoped stacks' and crystalline oxides' values were calculated beforehand in the DFT code, with the same PAW files. A threshold shift is the vacuum step of a blank, which is the same stack with a layer of HfO₂, less this stack's.", "check_against_measurements": "This method missed its check: for six elements, differences between mean shifts were 0.32 V off, where 0.25 was allowed and predicting no change gives 0.44. That supports a large change's direction, and not its size. The other quantities are unchecked. No measured shift was compared for B. No measured shift was compared for Lu.", "limits": "There is no silicon channel, gate metal or fixed charge, and the layer was put at the interface by hand. The potentials have no explicit long-range electrostatics. PET-MAD's energies favour large dipoles more than r²SCAN's do, so it probably exaggerates differences between layers. The slab's free faces can set its gap. The melt's height is fixed by an assumed volume for each oxide, which the added thickness mostly repeats.", "note": "This is one small glass. Its step scatters from glass to glass by 0.6 to 1.2 V, depending on the layer, so only the mean of many is a prediction. A state's shares are as the DFT code divides it among the atoms, and another division would give other shares.", "zero_of_the_shifts": "The blank only adds HfO₂ to HfO₂, which should shift nothing, yet its vacuum step lies 0.26 ± 0.05 V from that of the stack with no layer, for an unknown cause. So the zero of these shifts is unsure by about that much, and those from the blank were mostly more negative than the measured ones. This layer's mean shift is negative from the blank and positive from the stack with no layer, so the calculation doesn't show which way it moves a threshold.", "threshold_shift_of_all_cells_V": {"mean": -0.133, "standard_error": 0.079, "cells": 128, "mean_from_the_stack_with_no_layer": 0.132}, "r2SCAN": {"vacuum_step_hafnia_less_silica_eV": -1.63, "slab_gap_eV": 4.005, "highest_filled_state_shares": {"Si": 0.02, "O": 0.93, "Hf": 0.0, "B": 0.0, "Lu": 0.04}, "lowest_empty_state_shares": {"Si": 0.0, "O": 0.4, "Hf": 0.6, "B": 0.0, "Lu": 0.0}, "threshold_shift_V": -0.392, "largest_force_left_eV_per_angstrom": 0.417, "dopants": {"B": {"effective_coordination_number": 2.96, "oxygen_bond_angstrom": 1.368, "share_of_its_oxygens_on_Si": 0.38, "share_of_its_oxygens_on_Hf": 0.5}, "Lu": {"effective_coordination_number": 3.5, "oxygen_bond_angstrom": 2.108, "share_of_its_oxygens_on_Si": 0.62, "share_of_its_oxygens_on_Hf": 0.38}}, "Si_O_Si_bridges": 43, "oxygens_on_one_Si": 10, "O_O_bonds": 0}, "structure_from_the_learned_potentials": {"cell_angstrom": [10.5, 10.5, 29.0], "elements": "Si O Si O Si O Si Si O O O Si O Si O O O Si O O O O Si O Si O O O O Si O O O O O O Si Si Si Si Si O O O O O Si O O O O O O O O O Si O O O Si Si O O O Si O Si O O Si Si O O Hf Hf O O Hf O Hf O O O O Hf Hf O Hf O Hf O O Hf O O O O O Hf O Hf O O O O Hf O O O O Hf O O Hf O O Hf Hf O O Hf O Hf Hf O Hf O O O Hf O O O Hf O O O O O O Hf Hf O B B O Lu O O B O O B B O O B O Lu O O O O", "tags": "01010000111111011111110110011001001011101000011110000010000101001101001012122112212112211222111221112121111122121111221112221212122122122212122211111111111111111111", "positions_angstrom": [[3.743, 9.258, 7.446], [3.993, 3.841, 11.213], [0.996, 9.025, 6.604], [3.82, 1.17, 10.95], [5.669, 6.847, 7.612], [3.729, 0.395, 7.659], [1.188, 6.043, 6.285], [9.689, 3.949, 6.053], [6.884, 10.118, 11.247], [1.526, 8.057, 13.285], [8.482, 5.592, 13.79], [7.453, 0.797, 10.263], [10.231, 6.553, 12.142], [1.046, 3.298, 10.625], [6.398, 7.084, 9.037], [9.246, 10.336, 12.663], [1.871, 0.964, 12.845], [8.638, 6.59, 12.519], [0.221, 4.544, 10.069], [8.978, 0.17, 10.267], [3.419, 4.488, 13.845], [0.014, 2.042, 10.828], [3.985, 4.706, 6.406], [8.441, 3.146, 12.777], [3.377, 0.599, 12.473], [5.349, 4.508, 5.48], [6.988, 3.467, 7.314], [7.189, 2.164, 11.09], [3.589, 9.492, 12.749], [10.188, 5.199, 8.719], [9.614, 4.097, 7.681], [10.13, 3.434, 14.417], [8.946, 6.193, 9.003], [3.477, 3.138, 6.644], [1.355, 7.914, 10.606], [4.702, 2.614, 8.726], [2.941, 4.495, 12.339], [8.279, 9.314, 11.804], [3.787, 2.6, 10.147], [4.295, 1.884, 7.342], [8.634, 4.042, 14.144], [2.595, 9.152, 6.296], [4.532, 5.652, 7.656], [8.241, 4.316, 5.348], [0.747, 9.041, 8.215], [2.231, 2.843, 9.621], [1.249, 7.107, 12.015], [8.468, 8.316, 10.432], [2.405, 5.969, 11.885], [8.18, 1.117, 6.31], [0.695, 7.567, 5.937], [9.844, 1.242, 8.319], [0.072, 10.287, 6.116], [0.232, 5.026, 5.467], [1.259, 10.462, 10.048], [2.716, 5.594, 5.881], [6.854, 4.629, 6.162], [5.634, 1.477, 6.529], [7.288, 1.22, 8.72], [5.933, 10.197, 14.351], [9.772, 1.103, 6.668], [10.379, 0.771, 9.767], [5.046, 8.304, 7.109], [3.22, 8.6, 8.839], [7.711, 6.033, 11.275], [7.815, 6.929, 9.901], [6.85, 6.189, 6.672], [1.731, 8.97, 9.488], [0.929, 5.877, 7.896], [10.278, 2.436, 5.869], [2.886, 8.651, 13.992], [7.044, 1.832, 7.224], [7.039, 4.705, 19.752], [3.146, 3.07, 21.639], [5.473, 1.42, 18.15], [1.897, 6.562, 23.226], [6.0, 4.817, 23.65], [7.071, 8.644, 19.288], [3.001, 10.085, 19.478], [0.751, 4.813, 23.652], [1.898, 3.065, 23.226], [4.307, 1.34, 19.998], [8.395, 3.064, 21.64], [4.474, 1.348, 13.416], [9.514, 6.508, 17.989], [9.809, 8.313, 22.122], [7.147, 3.065, 23.226], [4.183, 6.467, 17.824], [2.904, 3.031, 19.579], [0.753, 8.313, 23.646], [4.56, 8.317, 22.121], [5.674, 10.066, 21.836], [4.284, 4.885, 19.986], [5.534, 4.862, 18.366], [9.573, 3.076, 17.985], [0.753, 1.315, 23.649], [8.394, 6.568, 21.639], [6.097, 8.918, 16.353], [1.556, 6.471, 17.903], [5.518, 8.195, 18.089], [3.194, 4.818, 23.598], [8.179, 6.536, 19.492], [0.423, 6.561, 21.836], [1.923, 10.418, 17.442], [4.295, 8.206, 19.922], [1.77, 8.425, 19.481], [8.43, 10.106, 19.555], [9.516, 8.264, 19.978], [0.425, 3.065, 21.836], [3.144, 10.064, 21.638], [9.747, 10.07, 18.054], [9.81, 4.813, 22.123], [1.784, 4.837, 19.802], [6.826, 3.32, 17.569], [0.438, 1.39, 18.028], [1.775, 1.184, 19.651], [8.444, 1.318, 23.597], [1.896, 10.063, 23.223], [0.26, 8.124, 18.129], [9.581, 1.384, 19.977], [4.544, 10.087, 18.166], [9.81, 1.316, 22.122], [6.002, 1.315, 23.651], [7.146, 6.566, 23.225], [8.27, 3.066, 19.458], [3.195, 8.315, 23.596], [2.881, 6.573, 19.486], [3.194, 1.317, 23.591], [6.721, 6.506, 18.067], [8.441, 4.816, 23.594], [4.56, 4.816, 22.122], [9.546, 4.82, 19.944], [8.445, 8.316, 23.598], [8.394, 10.067, 21.64], [0.426, 4.769, 18.223], [5.674, 3.066, 21.837], [3.145, 6.566, 21.639], [6.003, 8.318, 23.649], [4.311, 3.094, 18.093], [0.421, 10.064, 21.836], [7.638, 3.696, 15.352], [4.562, 1.315, 22.12], [7.148, 10.065, 23.227], [5.674, 6.567, 21.835], [1.795, 9.615, 16.283], [7.386, 2.326, 12.43], [1.592, 3.066, 18.106], [3.552, 5.595, 15.575], [8.097, 8.073, 12.891], [6.117, 0.811, 16.4], [5.707, 0.897, 13.733], [7.127, 1.254, 19.268], [6.778, 1.71, 13.451], [6.659, 3.88, 16.271], [6.057, 10.118, 15.714], [3.643, 7.41, 14.683], [0.874, 4.437, 16.159], [0.402, 3.283, 15.622], [0.493, 1.958, 15.964], [10.452, 1.459, 13.161], [2.583, 9.77, 15.178], [5.538, 4.67, 16.167], [0.863, 8.632, 16.315], [1.558, 3.585, 12.123]]}, "structure_after_r2SCAN": {"cell_angstrom": [10.5, 10.5, 29.0], "elements": "Si O Si O Si O Si Si O O O Si O Si O O O Si O O O O Si O Si O O O O Si O O O O O O Si Si Si Si Si O O O O O Si O O O O O O O O O Si O O O Si Si O O O Si O Si O O Si Si O O Hf Hf O O Hf O Hf O O O O Hf Hf O Hf O Hf O O Hf O O O O O Hf O Hf O O O O Hf O O O O Hf O O Hf O O Hf Hf O O Hf O Hf Hf O Hf O O O Hf O O O Hf O O O O O O Hf Hf O B B O Lu O O B O O B B O O B O Lu O O O O", "tags": "01010000111111011111110110011001001011101000011110000010000101001101001012122112212112211222111221112121111122121111221112221212122122122212122211111111111111111111", "positions_angstrom": [[3.743, 9.258, 7.446], [4.055, 3.872, 11.148], [0.996, 9.025, 6.604], [3.934, 1.183, 10.844], [5.669, 6.847, 7.612], [3.729, 0.395, 7.659], [1.188, 6.043, 6.285], [9.689, 3.949, 6.053], [6.933, 10.141, 11.282], [1.708, 8.085, 13.221], [8.62, 5.718, 13.848], [7.448, 0.815, 10.259], [10.297, 6.618, 12.151], [1.056, 3.303, 10.644], [6.398, 7.084, 9.037], [9.472, 10.182, 12.576], [2.135, 1.003, 12.823], [8.7, 6.657, 12.521], [0.227, 4.543, 10.07], [8.978, 0.213, 10.28], [3.543, 4.509, 13.745], [0.036, 2.05, 10.865], [3.985, 4.706, 6.406], [7.937, 3.65, 12.574], [3.608, 0.617, 12.363], [5.349, 4.508, 5.48], [6.988, 3.467, 7.314], [7.107, 2.206, 10.995], [3.774, 9.496, 12.522], [10.188, 5.199, 8.719], [9.614, 4.097, 7.681], [10.004, 3.251, 13.99], [8.946, 6.193, 9.003], [3.477, 3.138, 6.644], [1.356, 7.935, 10.578], [4.702, 2.614, 8.726], [3.009, 4.529, 12.257], [8.352, 9.317, 11.74], [3.806, 2.628, 10.109], [4.295, 1.884, 7.342], [8.604, 4.13, 13.943], [2.595, 9.152, 6.296], [4.532, 5.652, 7.656], [8.241, 4.316, 5.348], [0.747, 9.041, 8.215], [2.234, 2.84, 9.628], [1.317, 7.132, 11.978], [8.49, 8.346, 10.363], [2.471, 6.001, 11.815], [8.18, 1.117, 6.31], [0.695, 7.567, 5.937], [9.844, 1.242, 8.319], [0.072, 10.287, 6.116], [0.232, 5.026, 5.467], [1.265, 10.485, 10.038], [2.716, 5.594, 5.881], [6.854, 4.629, 6.162], [5.634, 1.477, 6.529], [7.288, 1.22, 8.72], [6.186, 10.074, 14.16], [9.772, 1.103, 6.668], [10.385, 0.808, 9.781], [5.046, 8.304, 7.109], [3.22, 8.6, 8.839], [7.759, 6.094, 11.292], [7.824, 6.941, 9.892], [6.85, 6.189, 6.672], [1.738, 8.997, 9.477], [0.929, 5.877, 7.896], [10.278, 2.436, 5.869], [3.132, 8.671, 13.783], [7.044, 1.832, 7.224], [7.126, 4.625, 19.541], [3.245, 2.994, 21.349], [5.574, 1.339, 17.892], [1.996, 6.486, 22.935], [6.099, 4.74, 23.359], [7.178, 8.546, 19.096], [3.093, 10.032, 19.191], [0.85, 4.737, 23.362], [1.997, 2.988, 22.935], [4.389, 1.263, 19.707], [8.494, 2.987, 21.35], [4.792, 1.293, 13.253], [9.6, 6.451, 17.697], [9.908, 8.236, 21.831], [7.246, 2.988, 22.936], [4.301, 6.415, 17.565], [2.968, 2.973, 19.265], [0.852, 8.237, 23.356], [4.659, 8.24, 21.831], [5.773, 9.99, 21.546], [4.354, 4.829, 19.712], [5.646, 4.786, 18.168], [9.652, 2.937, 17.766], [0.851, 1.238, 23.358], [8.493, 6.491, 21.349], [6.342, 8.828, 16.186], [1.65, 6.357, 17.561], [5.645, 8.131, 17.883], [3.292, 4.742, 23.308], [8.299, 6.468, 19.224], [0.522, 6.485, 21.546], [2.062, 10.421, 17.193], [4.372, 8.141, 19.649], [1.871, 8.348, 19.137], [8.543, 10.018, 19.272], [9.645, 8.189, 19.679], [0.524, 2.988, 21.545], [3.243, 9.988, 21.348], [9.86, 9.987, 17.756], [9.909, 4.736, 21.832], [1.858, 4.752, 19.487], [6.935, 3.222, 17.4], [0.513, 1.326, 17.784], [1.854, 1.15, 19.386], [8.543, 1.242, 23.307], [1.995, 9.987, 22.933], [0.365, 8.045, 17.792], [9.686, 1.276, 19.697], [4.646, 10.005, 17.893], [9.909, 1.239, 21.832], [6.101, 1.238, 23.361], [7.245, 6.489, 22.934], [8.34, 2.969, 19.214], [3.293, 8.238, 23.306], [2.948, 6.491, 19.188], [3.293, 1.24, 23.301], [6.821, 6.426, 17.851], [8.54, 4.74, 23.304], [4.659, 4.74, 21.832], [9.632, 4.744, 19.641], [8.544, 8.239, 23.308], [8.493, 9.99, 21.35], [0.456, 4.686, 17.901], [5.772, 2.989, 21.547], [3.244, 6.489, 21.349], [6.102, 8.241, 23.358], [4.42, 3.035, 17.829], [0.52, 9.987, 21.546], [7.845, 3.634, 15.265], [4.661, 1.238, 21.83], [7.247, 9.989, 22.936], [5.772, 6.49, 21.544], [1.994, 9.602, 16.051], [7.32, 2.478, 12.308], [1.692, 3.002, 17.723], [3.94, 5.699, 15.344], [8.114, 8.118, 12.856], [6.312, 0.715, 16.194], [6.016, 0.796, 13.564], [7.214, 1.146, 19.027], [7.105, 1.599, 13.332], [6.839, 3.811, 16.118], [6.288, 10.012, 15.519], [3.998, 7.477, 14.407], [0.439, 4.294, 15.875], [0.17, 3.139, 15.276], [0.394, 1.812, 15.592], [10.686, 1.168, 13.302], [2.857, 9.758, 15.006], [5.754, 4.628, 15.968], [1.053, 8.628, 16.03], [1.638, 3.627, 12.102]]}, "run_times": ["melt and quench of 2 cells with the learned potential PET-MAD, 64 runs (164 atoms): 1,990 to 3,538 s each on 4 vCPUs (AMD EPYC, Intel Xeon).", "r²SCAN relaxation, 128 runs (164 atoms): 103 to 1,039 s each on 16 vCPUs (AMD EPYC, Intel Xeon).", "HSE06 single point, 4 runs (164 atoms): 439 to 869 s each on 16 vCPUs (AMD EPYC, Intel Xeon)."]}